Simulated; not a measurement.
{"formula": "Ca3InAs2N", "space_group": "Immm", "property": "orbital make-up of the electronic states", "method": {"name": "r²SCAN, with Löwdin's projections of the states", "program": "our DFT code", "known_error": "In our tests on 61 crystals, our DFT code and VASP agreed within 0.05 eV on a centre and 1 point on a share nine times in ten, but another choice of orbitals often changes a share by 10 to 60% of itself, and typically moves a centre by 0.1 eV, or by 0.3 for an early metal's d and 0.7 for a metal's p."}, "notes": ["Our DFT code projects the states on free atoms' orbitals, made orthogonal by Löwdin's method, and our own script averages over energy, so counts and shares are approximate.", "A shell's centre is the mean energy of the middle 80% of its filled states, over all its element's atoms, and its marks are the means around their 10% and 90% points. Its count includes its share of the bonds, so a formally empty shell has one too.", "What a shell has below the lowest energy that is counted, as in the 2s bands of N, O and F, is left out, so its count can be short.", "Energies are from the Fermi level, and states are counted down to −12 eV, or −17 for In 5s and As 4s. A shell may have gaps between its marks, so its centre is a mean and needn't be a level. Weight in a distant band can pull a mark far out, and the centre too.", "Densities of states are of both spins, and are converged to about 5%, except beside narrow peaks and in dips. Those at the Fermi level are averaged over about 0.1 eV, so beside a steep edge they take in its tail.", "The rest of the states lies in shells that aren't named, such as most elements' outer s, or in no orbital, as between the atoms. Most metals' empty p shells aren't projected on, so their neighbours' counts and shares take in part of that weight.", "The empty d shell of Ca is projected on for the shares, and not for the counts.", "The d shell of Ca is wide enough to take in part of the neighbours' states, so its weight at the Fermi level can be too high.", "These states are calculated without spin–orbit coupling, which would split In 5p."], "caution": "The crystal's structure or ground state is in some doubt; see the notes after the results.", "structure": {"cell": {"a": 4.421, "b": 4.594, "c": 15.184}, "sites": [["Ca", "2a", 0, 0, 0], ["Ca", "4j", 0.5, 0, 0.335], ["In", "2c", 0.5, 0.5, 0], ["As", "4j", 0.5, 0, 0.1374], ["N", "2d", 0.5, 0, 0.5]], "relaxed_in": "r²SCAN", "starting_structure": "a calculated one from the Alexandria database"}, "values": {"filled_shells": {"In 5s": {"electrons_per_atom": 1.0, "centre_eV": -6.26, "lower_mark_eV": -11.8, "upper_mark_eV": -3.7}, "In 5p": {"electrons_per_atom": 1.5, "centre_eV": -3.92, "lower_mark_eV": -9.9, "upper_mark_eV": -1.8}, "As 4s": {"electrons_per_atom": 1.7, "centre_eV": -9.9, "lower_mark_eV": -10.2, "upper_mark_eV": -8.0}, "As 4p": {"electrons_per_atom": 4.6, "centre_eV": -1.61, "lower_mark_eV": -3.2, "upper_mark_eV": -0.7}, "N 2p": {"electrons_per_atom": 4.6, "centre_eV": -2.36, "lower_mark_eV": -5.1, "upper_mark_eV": -0.9}}, "states_at_the_fermi_level_per_eV_per_atom": 0.005, "mean_states_per_eV_per_atom_in_ranges_from_the_fermi_level": {"−1.5 to 0 eV": 0.63, "−0.3 to 0 eV": 0.065, "0 to 0.3 eV": 0.006, "0 to 1.5 eV": 0.087}, "shares_at_the_fermi_level_percent": {"As 4p": 75, "N 2p": 16, "Ca 3d": 5, "In 5s": 1, "In 5p": 1, "the rest": 2}, "states_at_the_fermi_level_per_eV_per_atom_of_its_element": {"Ca 3d": 0.001, "In 5s": 0.0, "In 5p": 0.0, "As 4s": 0.0, "As 4p": 0.013, "N 2p": 0.005}}, "ground_state": {"method": "r²SCAN", "program": "our DFT code", "energy_above_hull_meV_per_atom": 43, "magnetic_order": "none"}, "notes_on_the_results": {"notes": ["Within 1.5 eV of the Fermi level the density of states, per eV and atom and averaged over about 0.1 eV, is highest (1.37) at −0.95 eV. It stays above half of that from −2.08 to −0.68 eV, which reaches beyond those 1.5 eV. Within 1.5 eV of the Fermi level it is lowest (0.003) at +0.10 eV.", "The remaining notes are on the crystal's structure and ground state.", "The ground state's bands, in r²SCAN, touch or overlap only slightly, and that functional can close a real gap."]}, "run_times": {"this_property": ["Our DFT code, r²SCAN single point with density of states, 2 runs (7 atoms, 9×9×9 k-mesh, 16×16×16 k-mesh for the density of states): 27 to 29 s each on 16 vCPUs (AMD EPYC).", "Of these, the runs added for the analysis of the shells (methods run: r²SCAN) used 7.2 vCPU-minutes.", "Of these, the runs added for the analysis of the Fermi level (methods run: r²SCAN) used 7.7 vCPU-minutes.", "A calculation may also rest on runs that weren't added for it."]}}